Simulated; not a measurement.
{"formula": "Tl2SnF6", "space_group": "P-3m1", "property": "Seebeck coefficient against doping and temperature", "of": {"carriers": "holes"}, "method": {"name": "Boltzmann equation at a constant relaxation time, on HSE06's bands with spin–orbit coupling, as our own script fitted them to its levels and r²SCAN's", "program": "Our DFT code and BoltzTraP2 26.3.1", "known_error": "In our only tests with gaps over 1 eV in r²SCAN, on three oxides and TiCoSb, whose gaps reach 2.2 eV, it fell short of all 14 measured coefficients, typically by a third."}, "notes": ["BoltzTraP2 interpolated the bands from 222 k-points that symmetry leaves distinct, and misses further points near the edges by about 2 meV.", "Each mass is that of one parabolic band with as many holes and the same conductivity or Seebeck coefficient.", "The values without an axis are for grains of all orientations side by side.", "While one sign of carrier conducts, the coefficient depends on how the relaxation time changes with energy, and not on its length. The second set of values has scattering in proportion to the density of states, which in doped crystals missed measurements by more, nearly always falling short, and sometimes had the wrong sign.", "Doping only moves the Fermi level in the static crystal's bands, which is crude at 10²¹ per cm³. Phonon drag and polarons are left out, and whether the crystal can be so doped or so heated isn't calculated.", "The remaining notes are on the crystal's structure and ground state.", "Without spin–orbit coupling, the gap in r²SCAN of a halide of Tl or Pb is typically about 10% too narrow.", "With spin–orbit coupling a gap in r²SCAN is usually too narrow, so it needn't be nearer the real one than the gap without."], "caution": "Some of these results are doubtful; see the notes after them.", "structure": {"cell": {"a": 6.042, "c": 4.798}, "sites": [["Tl", "2d", "1/3", "2/3", 0.3124], ["Sn", "1a", 0, 0, 0], ["F", "6i", 0.1574, 0.8426, 0.7715]], "relaxed_in": "r²SCAN", "starting_structure": "a calculated one from the Materials Project"}, "values": {"net_doping_per_cm3": [1e+18, 1e+19, 1e+20, 1e+21], "seebeck_coefficient_microvolt_per_K": {"300 K": [826, 628, 429, 228], "600 K": [866, 667, 469, 269], "900 K": [885, 687, 488, 288]}, "seebeck_coefficient_with_scattering_by_density_of_states_microvolt_per_K": {"300 K": [846, 648, 449, 251], "600 K": [899, 701, 502, 303], "900 K": [928, 730, 532, 332]}, "seebeck_coefficient_by_axis_microvolt_per_K": {"a": {"300 K": [826, 627, 428, 228], "600 K": [865, 666, 468, 268], "900 K": [884, 686, 487, 287]}, "c": {"300 K": [832, 634, 436, 236], "600 K": [876, 678, 479, 280], "900 K": [901, 702, 504, 304]}}, "conductivity_over_relaxation_time_1e18_per_ohm_m_s": {"300 K": [0.009, 0.09, 0.89, 8.8], "600 K": [0.0081, 0.081, 0.81, 8.0], "900 K": [0.0076, 0.076, 0.76, 7.6]}, "conductivity_over_relaxation_time_by_axis_1e18_per_ohm_m_s": {"a": {"300 K": [0.012, 0.12, 1.2, 12], "600 K": [0.011, 0.11, 1.1, 11], "900 K": [0.011, 0.11, 1.1, 10]}, "c": {"300 K": [0.0019, 0.019, 0.19, 1.9], "600 K": [0.0019, 0.019, 0.19, 1.9], "900 K": [0.0019, 0.019, 0.19, 1.9]}}, "fermi_level_below_the_valence_band_top_eV": {"300 K": [-0.2, -0.14, -0.08, -0.01], "600 K": [-0.43, -0.31, -0.19, -0.07], "900 K": [-0.67, -0.49, -0.31, -0.13]}, "conductivity_mass_in_electron_masses": {"300 K": [3.1, 3.1, 3.1, 3.2], "600 K": [3.5, 3.5, 3.5, 3.5], "900 K": [3.7, 3.7, 3.7, 3.7]}, "seebeck_mass_in_electron_masses": {"300 K": [13, 13, 13, 12], "600 K": [8.9, 8.9, 8.9, 8.5], "900 K": [6.9, 6.9, 6.9, 6.7]}, "highest_power_factor_over_relaxation_time_1e10_W_per_m_K2_s": {"300 K": 46, "600 K": 58, "900 K": 63}, "doping_at_that_power_factor_per_cm3": {"300 K": 1e+21, "600 K": 1e+21, "900 K": 1e+21}, "seebeck_coefficient_at_that_power_factor_microvolt_per_K": {"300 K": 228, "600 K": 269, "900 K": 288}, "gap_of_these_bands_eV": 5.35}, "ground_state": {"method": "r²SCAN", "program": "our DFT code", "energy_above_hull_meV_per_atom": 0, "magnetic_order": "none"}, "repeats": [{"of": "Boltzmann transport at a constant relaxation time", "report": ["VASP repeated HSE06, without spin–orbit coupling and on a coarser k-mesh, at 42 of the fit's k-points, chiefly those near the carriers' band edges. Its levels near the edges there differ from our DFT code's by up to 4 meV, and the fit was made again with those differences added. What the finer mesh and the coupling do to the bands is still our DFT code's, and is unchecked. The interpolation, the sums and what is assumed of the scattering are the same for both codes.", "The bands then have a gap of 5.35 eV.", "At the same dopings, the Seebeck coefficients in μV/K are 826, 628, 429 and 228 at 300 K; 866, 668, 469 and 269 at 600 K; 885, 687, 488 and 288 at 900 K.", "The doped conductivities over the relaxation time, in 10¹⁸/(Ω m s), are 0.0089, 0.089, 0.89 and 8.8 at 300 K; 0.0081, 0.081, 0.81 and 8.0 at 600 K; 0.0076, 0.076, 0.76 and 7.5 at 900 K."], "run_times": {"this_calculation": ["Our DFT code, HSE06 single point with band energies, 7 runs (9 atoms, 18 k-points, bands at 6 k-points): 8 to 12 s each on 16 vCPUs (AMD EPYC), summing to 70 s.", "BoltzTraP2, band interpolation and Boltzmann transport (9 atoms, 4 bands, 222 irreducible k-points): 4 s on 4 vCPUs (Intel Xeon).", "BoltzTraP2, band interpolation and search for valleys (9 atoms, 4 bands, 222 irreducible k-points): 2 s on 4 vCPUs (Intel Xeon)."]}}], "notes_on_the_results": {"notes": ["The bands are r²SCAN's, corrected by a fit to HSE06's own levels at 46 k-points. Near the edges the fit misses a point that is left out of it by about 6 meV, on average.", "The bands have a gap of 5.35 eV, against a gap of 4.64 eV in r²SCAN with spin–orbit coupling.", "Within 0.3 eV of their top, the valence bands have maxima at H (one valley) and at H (2 valleys, 0.01 eV lower). Valleys with a barrier of under 15 meV between them count as one.", "The highest power factor is sought among the dopings of 10¹⁷ to 10²¹ per cm³ that give the coefficient the carriers' own sign, and leave the Fermi level within 0.5 eV of the gap. At 300, 600 and 900 K it is still rising at one of those limits.", "The remaining notes are on the crystal's structure and ground state.", "Learned potentials relaxed some other structures of this formula and put them higher, and DFT didn't calculate them, so one may still be lower."]}, "run_times": {"this_property": ["Our DFT code, r²SCAN+SOC single point with band energies, 4 runs (9 atoms, 80 k-points): from 7 s (bands at 15 k-points) to 20 s (bands at 153 k-points) on 16 vCPUs (AMD EPYC), summing to 47 s.", "Our DFT code, r²SCAN+SOC single point with band energies, 2 runs (9 atoms, 80 k-points): 12 s (bands at 8 k-points) and 18 s (bands at 10 k-points) on 4 vCPUs (Intel Xeon).", "Our DFT code, HSE06+SOC single point with band energies, 2 runs (9 atoms, 36 k-points, light settings): 79 s (bands at 16 k-points) and 89 s (bands at 20 k-points) on 16 vCPUs (AMD EPYC).", "BoltzTraP2, band interpolation and Boltzmann transport (9 atoms, 4 bands, 222 irreducible k-points): 4 s on 4 vCPUs (Intel Xeon).", "BoltzTraP2, band interpolation and search for valleys (9 atoms, 4 bands, 222 irreducible k-points): 3 s on 4 vCPUs (Intel Xeon)."]}}